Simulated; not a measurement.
{"formula": "BaSrMgAg", "space_group": "F-43m", "property": "plasma frequency and Fermi velocity", "method": {"name": "r²SCAN", "program": "The DFT code and BoltzTraP2 26.3.1", "known_error": "In our tests on 28 metals, its plasma frequencies missed the measured ones by 13% in the median and were mostly too high, most of all in the magnets Fe and FeSn, at 1.7 and 2.6 times the measured."}, "notes": ["BoltzTraP2 interpolated the bands from 145 irreducible k-points. The sums over the Fermi surface are at 300 K, without spin–orbit coupling. The plasma frequency is Drude's, unscreened. All electrons are taken to have one mean free path λ, which isn't calculated. Correlations that make electrons heavier are left out."], "structure": {"cell": {"a": 8.28}, "sites": [["Ba", "4a", 0, 0, 0], ["Sr", "4b", 0.5, 0.5, 0.5], ["Mg", "4c", 0.25, 0.25, 0.25], ["Ag", "4d", 0.75, 0.75, 0.75]], "relaxed_in": "r²SCAN", "starting_structure": "a calculated one from the Alexandria database"}, "values": {"plasma_frequency_eV": 3.99, "rms_fermi_velocity_1e5_m_per_s": 4.82, "resistivity_times_mean_free_path_1e-16_ohm_m2": 15.8}, "ground_state": {"method": "r²SCAN", "program": "dft", "energy_above_hull_meV_per_atom": 107, "magnetic_order": "none"}, "notes_on_the_results": {"notes": ["On their own k-mesh, these sums have 0.93 states per eV and atom at the Fermi level."]}, "run_times": {"this_property": ["r²SCAN single point with band energies, 5 runs (4 atoms, 7×7×7 k-mesh): from 5 s (bands at 29 k-points) to 40 s (bands at 320 k-points) on 4 vCPUs, summing to 81 s.", "BoltzTraP2, band interpolation and Boltzmann transport, 3 runs (4 atoms, 3 bands): from 4 s (56 irreducible k-points) to 5 s (145 irreducible k-points) on 4 vCPUs (Intel Xeon), summing to 14 s.", "Together these used 6.3 vCPU-minutes."]}}